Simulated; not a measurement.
{"step": "Ni(Me-amd)2* + H* → Ni(Me-amd)* + HMe-amd*", "abbreviations": {"HMe-amd": "N,N'-dimethylacetamidine, C4H10N2", "Me-amd": "N,N'-dimethylacetamidinate, C4H9N2"}, "face": "Ni(111)", "about": "Part of a network of reactions for the thermal atomic layer deposition of Ni on itself. The slab was cut from the crystal at rev-vdW-DF2's lattice (a = 3.497 Å), and is 6.1 Å thick, with its lowest 50% of atoms held. It's a magnet in rev-vdW-DF2, with up to 0.7 μB on an atom, and the learned potentials that proposed its structures take no spin. In rev-vdW-DF2's tests of this slab with Cl, CO and an adatom, a finer k-mesh than the energies' moved an energy of adsorption by up to 0.01 eV (0.8%), a wider cell (where the site was the same) by 0.007 eV (0.4%), and more held layers by 0.01 eV (0.6%), where the percentages are of those energies' mean size. r²SCAN+rVV10 makes the clean slab a stronger magnet than rev-vdW-DF2 does (0.81 μB an atom against 0.65), and can stand apart on it: counted from CH₄ and H₂, it puts a C atom 0.48 eV higher, against at most 0.13 on the pure metals without spin.", "method": "Plane-wave PAW DFT in our DFT code. rev-vdW-DF2 made the structures and vibrations, from starts that learned potentials proposed, and r²SCAN+rVV10, optB88-vdW and RPBE are single points on those structures. optB88-vdW is close kin to rev-vdW-DF2, so their agreement shows little, and RPBE has no dispersion, so it binds large fragments too weakly. A star marks what is adsorbed. Each fragment is alone in its cell on a clean face, where a film that grows is crowded and rough. Energies are electronic, with no zero-point energy unless they say so. The slab is Ni100, with its lowest 50 atoms held, in a cell of 1.32 nm² by 25 Å, with a dipole correction. Its k-mesh is 2×2 shifted for structures and 2×2 shifted for energies, which are extrapolated from a Gaussian smearing of 0.2 eV. Each energy had a search for lower electronic states. rev-vdW-DF2's also tested for a magnet, and the other methods have spin only where it found one. Wavenumbers are with the slab held still, so by the reduced mass the stretch of a bond to one of its atoms is too low, by up to about half where that atom is much the lighter. Reactants and products are each at their lowest found, and apart, from runs that aren't among those timed here. For a metal complex that any cycle doses, a whole silane, H2, O2, O3 and N2O, that is only among the forms in which it lands from the gas. Atoms count as bonded within 1.22 times the sum of their covalent radii plus 0.1 Å, and hollows of different stacking aren't told apart.", "search": "The learned potential PET-MAD began 32 scans, and refined the lowest. Another learned potential climbed from 32 copies of the lowest tops. DFT tried 2 of the lowest paths, and a lower one may exist. Moves between sites and conformers are taken to be faster than the step. One calculator jumped between all these structures, which is the likely cause of any warning on its trajectory's energy.", "known_errors": ["Against 15 barriers of small molecules on Ru, Rh, Ir and NiAl, derived from measurements (three are those of functionals that match molecular beams, one of them RPBE), the mean absolute error was 0.41 eV (46% of the mean size) in rev-vdW-DF2, 0.50 (55%) in r²SCAN+rVV10, 0.35 (39%) in optB88-vdW and 0.16 (18%) in RPBE. On average rev-vdW-DF2 put the 7 from the gas 0.56 eV (77%) too low, the 5 splittings on the surface 0.29 eV (31%) too low and the 3 recombinations 0.28 eV (22%) too high. In rev-vdW-DF2, 29 differences between them of over 0.2 eV (0.87 on average) were 58% off, and 86% had the right sign. So rev-vdW-DF2 missed our pass mark (0.2 eV and 25%, with differences under 50% off and 85% right in sign). RPBE met it. Trends between faces are barely tested. No measured case had a halogen, a precursor or a large ligand, or was on Mo or a silicide.", "In all 26 whole reactions that were checked against tabulated enthalpies (of metal halides, carbonyls and RuO₄), all four methods put the way from the gaseous precursor to the film too far uphill, by a mean 1.6 to 1.9 eV a molecule (47% to 57% of the mean size). Their spread doesn't show this error, and how it's shared among the steps is unknown.", "A random 162 steps were searched again on PET-MAD alone, about three times as hard and from another seed. In rev-vdW-DF2 its top was over 0.1 eV lower (about 14% of a typical barrier) in 24, and that much higher in 11. Only 10 of the lower ones were converged saddles that lead to the products, and those were at most 0.5 eV lower.", "As a test of the program alone, VASP made r²SCAN+rVV10 single points on the same structures for 1099 steps of smaller fragments without spin. Its barriers differed from our DFT code's by a mean 0.004 eV (0.6% of their mean size), and by at most 0.03."], "outcome": "The top is a saddle that was converged on DFT's forces, with a negative curvature along its mode. DFT relaxations from its two sides gave the structures before and after it. Those could stop at 0.05 eV/Å, so either may be a shelf and no true minimum. It's the highest point of a path of several stages, not all of which DFT followed.", "top_above_the_reactants_eV": {"rev-vdW-DF2": 1.54, "r²SCAN+rVV10": 1.59, "optB88-vdW": 1.5, "RPBE": 1.07, "range": "0.52 eV, 36% of their mean size (0.09 eV without RPBE)"}, "reaction_energy_eV": {"rev-vdW-DF2": 0.55, "r²SCAN+rVV10": 0.49, "optB88-vdW": 0.45, "RPBE": -0.2, "range": "0.75 eV, 178% of their mean size (0.10 eV without RPBE)", "signs": "differ, but only by RPBE's"}, "rates": {"about": "By transition-state theory, at kT/h over the highest in free energy of the top and the two sides, with no tunnelling, diffusion or count of equivalent paths. Where two fragments meet, a constant is per site, and is to be multiplied by both coverages. The adsorbate's atoms vibrate harmonically on a rigid slab, with imaginary modes and those under 50 cm⁻¹ raised to that, which understates the entropy of what is loosely bound.", "°C": [200, 300, 400], "forward": {"rev-vdW-DF2_zero_point_change_to_the_top_eV": -0.09, "rev-vdW-DF2_prefactor_over_the_top_at_300_°C_per_s": "1.3e+15", "log10_rate_constant_per_s": {"rev-vdW-DF2": [-0.5, 2.4, 4.4], "r²SCAN+rVV10": [-1.0, 2.0, 4.0], "optB88-vdW": [0.0, 2.7, 4.7], "RPBE": [4.5, 6.5, 7.9], "range": [5.5, 4.5, 3.9], "range_without_RPBE": [1.0, 0.7, 0.7]}}, "backward": {"rev-vdW-DF2_zero_point_change_to_the_top_eV": -0.23, "rev-vdW-DF2_prefactor_over_the_top_at_300_°C_per_s": "1.9e+13", "log10_rate_constant_per_s": {"rev-vdW-DF2": [5.1, 6.6, 7.7], "r²SCAN+rVV10": [3.9, 5.6, 6.9], "optB88-vdW": [4.4, 6.0, 7.2], "RPBE": [2.0, 4.1, 5.5], "range": [3.1, 2.5, 2.2], "range_without_RPBE": [1.2, 1.0, 0.8]}}}, "in_rev-vdW-DF2": {"apart": {"Ni(Me-amd)2*": "Ni to 2 Ni; N to 1 Ni (×4); C to 1 Ni (×2)", "H*": "H to 3 Ni", "Ni(Me-amd)*": "Ni to 4 Ni; N to 1 Ni (×2)", "HMe-amd*": "N to 2 Ni; C to 1 Ni; N to 1 Ni"}, "along_the_path": {"before": {"eV_against_the_top_on_the_structures_mesh": -1.18, "parting_Ni1–N6_Å": 1.89, "forming_N6–H32_Å": 2.44, "bonded": "Ni to 4 Ni; N to 1 Ni (×3); N to 2 Ni; H to 3 Ni"}, "top": {"eV_against_the_top_on_the_structures_mesh": 0.0, "parting_Ni1–N6_Å": 1.96, "forming_N6–H32_Å": 1.43, "bonded": "Ni to 3 Ni; N to 1 Ni (×3); C to 1 Ni; H to 1 Ni"}, "after": {"eV_against_the_top_on_the_structures_mesh": -0.46, "parting_Ni1–N6_Å": 1.99, "forming_N6–H32_Å": 1.06, "bonded": "Ni to 2 Ni; N to 1 Ni (×3); C to 1 Ni"}}, "at_the_top": {"bonds_to_the_slab_Å": {"Ni1–Ni(s)": [2.38, 2.44, 2.78], "N12–Ni(s)": [1.95], "N21–Ni(s)": [1.97], "C22–Ni(s)": [2.07], "N27–Ni(s)": [1.92], "H32–Ni(s)": [1.65]}, "own_bonds_Å": {"Ni1–N6": 1.96, "C2–N6": 1.48, "N6–C7": 1.4, "C7–C8": 1.51, "C7–N12": 1.31, "N12–C13": 1.46, "Ni1–N21": 2.04, "C17–N21": 1.47, "N21–C22": 1.42, "C22–C23": 1.51, "Ni1–N27": 1.96, "C22–N27": 1.44, "N27–C28": 1.47}, "bader_charge_e": -0.4, "bader_charges_e": {"Ni1": 0.52, "C2": 0.3, "N6": -1.0, "C7": 0.91, "C8": 0.02, "N12": -1.08, "C13": 0.31, "C17": 0.3, "N21": -0.99, "C22": 0.56, "C23": 0.02, "N27": -0.97, "C28": 0.32}, "work_function_eV": {"clean": 5.34, "with_it": 3.45}, "d_band_centre_of_the_bonded_atoms_when_clean_eV": -1.46, "moment_of_the_cell_μB": {"clean": 64.57, "with_it": 62.99}, "largest_move_of_a_slab_atom_Å": 0.24, "wavenumbers_cm-1": "1150i 55 66 70 87 105 117 143 147 152 157 168 174 182 200 206 216 227 230 255 262 265 288 298 307 326 338 366 392 406 505 509 516 526 533 596 712 733 782 844 939 983 987 1000 1014 1053 1066 1069 1082 1094 1095 1098 1108 1117 1122 1181 1238 1264 1327 1340 1351 1368 1374 1381 1397 1398 1399 1408 1414 1418 1422 1423 1426 1434 1438 1442 1453 1503 2847 2863 2877 2882 2908 2913 2919 2930 2935 2966 2980 2997 3001 3009 3009 3016 3036 3055", "structure_Å": "Ni1 0.00 0.00 2.00; C2 1.85 -1.95 3.18; H3 1.65 -2.79 2.50; H4 2.85 -2.09 3.61; H5 1.10 -1.96 3.98; N6 1.79 -0.71 2.37; C7 2.30 0.46 2.95; C8 2.23 0.63 4.44; H9 3.21 0.44 4.91; H10 1.50 -0.07 4.88; H11 1.93 1.65 4.70; N12 2.91 1.32 2.17; C13 3.43 2.54 2.80; H14 3.93 2.34 3.76; H15 2.62 3.28 2.95; H16 4.17 3.00 2.13; C17 -1.50 -2.70 2.69; H18 -2.39 -3.30 2.43; H19 -0.62 -3.32 2.49; H20 -1.54 -2.47 3.78; N21 -1.41 -1.47 1.91; C22 -2.47 -0.53 2.04; C23 -3.56 -0.74 3.06; H24 -4.34 0.03 2.95; H25 -4.04 -1.72 2.93; H26 -3.15 -0.68 4.09; N27 -1.81 0.75 1.97; C28 -2.23 1.81 2.89; H29 -1.61 2.69 2.71; H30 -3.29 2.10 2.74; H31 -2.10 1.49 3.94; H32 2.72 -0.96 1.31; Ni(s) -0.81 -1.23 0.05; Ni(s) 0.47 1.13 -0.04; Ni(s) 1.67 -1.06 0.04; Ni(s) 2.95 1.14 0.23; Ni(s) -3.26 -1.01 0.18; Ni(s) -2.00 1.11 0.10"}}, "notes": ["Whatever has over nine atoms other than H is in a wider cell than the rest. Each energy is taken against its own cell's clean slab."], "doubts": ["Some of these results are doubtful; see the notes after them."], "notes_on_the_results": {"doubts": ["The top changes the cell's moment by -1.6 μB in rev-vdW-DF2, but by +0.5 in r²SCAN+rVV10, so their magnetic states may differ."]}, "run_times": ["a search for a fragment's poses with the learned potential PET-MAD (131 atoms): 3,185 s on 16 vCPUs (AMD EPYC).", "a search for a step's saddles with the learned potential PET-MAD (132 atoms): 2,673 s on 16 vCPUs (Intel Xeon).", "rev-vdW-DF2 search for a saddle and its ends in our DFT code, with the learned potential PET-MAD choosing the steps (132 atoms): 4,435 s on 16 vCPUs (AMD EPYC).", "rev-vdW-DF2 relaxation of a slab in our DFT code (100 atoms): 535 s on 16 vCPUs (Intel Xeon).", "rev-vdW-DF2 single point on a slab in our DFT code, with a search for lower electronic states, 3 runs (100 to 132 atoms): 339 to 1,517 s each on 16 vCPUs (AMD EPYC, Intel Xeon).", "r²SCAN+rVV10 single point on a slab in our DFT code, with a search for lower electronic states, 2 runs (100 to 132 atoms): 732 to 1,080 s each on 16 vCPUs (AMD EPYC, Intel Xeon).", "optB88-vdW single point on a slab in our DFT code, with a search for lower electronic states, 2 runs (100 to 132 atoms): 526 to 656 s each on 16 vCPUs (Intel Xeon).", "RPBE single point on a slab in our DFT code, with a search for lower electronic states, 2 runs (100 to 132 atoms): 389 to 681 s each on 16 vCPUs (Intel Xeon).", "searches for saddles and their ends with a learned potential, and not DFT (132 atoms): 35 s on one shared H100.", "rev-vdW-DF2 force constants of an adsorbate by finite differences in our DFT code, 6 runs (132 atoms): 1,936 to 4,560 s each on 16 vCPUs (AMD EPYC, Intel Xeon)."]}